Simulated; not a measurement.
{"formula": "SrRhRuO6", "space_group": "P312", "property": "electronic permittivity and Born charges", "method": {"name": "HSE06 perturbation theory, with the ions held, on the structure from r²SCAN, in its magnetic order", "program": "dft", "known_error": "In our tests of HSE06 on 15 magnetic insulators, beside four in which it gave no value or didn't finish, the electronic permittivity was typically 6% from the measured one, and no crystal's mean error was much over 10%, except in two compounds of Eu, whose values were 20 and 51% too high, but no tested crystal had a moment on a 4d or 5d metal."}, "notes": ["The indices and the reflectance, at normal incidence, hold well below the gap and above the vibrations, and the polarisability is by Clausius and Mossotti's relation. A single permittivity is a mean over directions, and the single index and the reflectance follow from the mean electronic permittivity. The principal indices are listed lowest first, and the birefringence is their spread.", "Tensors have x along a and y in the plane of a and b, and a Born tensor is that of the atom at its site's listed position, with a row for each direction of the field.", "The structure's stability wasn't tested in HSE06.", "The remaining notes are on the crystal's structure and ground state.", "The ground state leaves out spin–orbit coupling, which is strong on Rh and Ru, and can change or remove the moments, and with them the order and any gap.", "r²SCAN can choose the wrong magnetic order, or give one to a crystal that really has none."], "caution": "Some of these results are doubtful; see the notes after them.", "structure": {"cell": {"a": 5.214, "c": 5.233}, "sites": [["Sr", "1a", 0, 0, 0], ["Rh", "1d", "1/3", "2/3", 0.5], ["Ru", "1f", "2/3", "1/3", 0.5], ["O", "6l", 0.3868, 0.0049, 0.2975]], "relaxed_in": "r²SCAN", "starting_structure": "a calculated one from the Alexandria database"}, "values": {"electronic_permittivity": 9.53, "refractive_index": 3.09, "principal_refractive_indices": [1.882, 3.539, 3.539], "birefringence": 1.658, "reflectance_below_the_gap": 0.261, "electronic_polarisability_Å3_per_formula_unit": 21.8, "electronic_permittivity_tensor": [[12.5, 0, 0], [0, 12.5, 0], [0, 0, 3.54]], "born_charges_e": [{"site": "Sr", "mean": 2.79, "tensor": [[2.41, 0, 0], [0, 2.41, 0], [0, 0, 3.57]]}, {"site": "Rh", "mean": 6.21, "tensor": [[8.28, 0, 0], [0, 8.28, 0], [0, 0, 2.08]]}, {"site": "Ru", "mean": 6.38, "tensor": [[8.32, 0, 0], [0, 8.32, 0], [0, 0, 2.51]]}, {"site": "O", "mean": -2.57, "tensor": [[-1.23, 0.11, -0.35], [0.47, -5.11, 0.2], [-0.59, -0.03, -1.36]]}]}, "ground_state": {"method": "r²SCAN", "program": "dft", "energy_above_hull_meV_per_atom": 28, "magnetic_order": "antiferromagnetic"}, "notes_on_the_results": {"notes": ["For one entry of the Born tensor of the site Rh, PBEsol+U, on its own structure, gives 6.18 e and HSE06 gives 8.28 e. So large a difference is rare in our runs, and either calculation's Born charges may be far off, as may any figure that rests on them.", "Where the gap without exact exchange is narrow or closed, as it is here, HSE06's electronic permittivity can be far off.", "The remaining notes are on the crystal's structure and ground state.", "Without a U, the gap in r²SCAN of a compound with moments on an open d shell can be several times too narrow."]}, "run_times": {"this_property": ["HSE06 single point (18 atoms, 48 k-points, spin-polarised): 48 s on 16 vCPUs (AMD EPYC).", "HSE06 DFPT permittivity and Born charges with their ground state (18 atoms, 48 k-points, further k-points of its own for the field's response, spin-polarised): 7.5 min on 32 vCPUs (AMD EPYC).", "Together these used 4.2 vCPU-hours."]}}